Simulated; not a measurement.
{"formula": "AgRhTe4", "space_group": "P2/m", "property": "relaxed structure and formation energy", "method": {"name": "r²SCAN+rVV10", "program": "dft", "known_error": "On compounds with a large volume per atom in our tests, it missed measured formation enthalpies by 0.06 eV per atom and volumes by 1.7% on average. Its competing phases and elements may have used any of our builds. Put on one zero, their energies agreed within 0.13 meV per atom in nine of ten, but about one magnetic run in fifty ended in another state."}, "notes": ["A learned potential took the relaxation's first steps, and DFT finished it. No distortion of lower symmetry was looked for, except any that an order of spins or orbitals brings, so the crystal may be unstable against one.", "The values with spin–orbit coupling rest on a further run, with no atom moved. All the others leave it out.", "The hull is built from a list of measured and predicted phases of these elements, in the same method. Most of those were relaxed by a learned potential and then loosely by DFT, which in a few left the potential's cell as it was.", "In our tests the cohesive energies of 22 transition metals missed by 0.4 eV per atom on average, and a compound carries its elements' errors in proportion.", "The states at the Fermi level are averaged over about 0.1 eV.", "A label such as Te1 counts that element's sites, in the structure's order.", "The formation energy is relative to fcc Ag, fcc Rh and trigonal Te.", "Our list of phases has no other structure of this formula, so none was compared."], "values": {"formation_energy_eV_per_atom": -0.243, "energy_above_hull_meV_per_atom": 29, "cohesive_energy_eV_per_atom": 3.41, "band_gap_eV": 0.0, "states_at_fermi_level_per_eV_per_atom": 0.33, "unenhanced_sommerfeld_coefficient_mJ_per_K2_per_mol_of_atoms": 0.79, "density_g_per_cm3": 7.62, "volume_Å3_per_atom": 26.18, "magnetic_order": "none", "formation_energy_with_spin_orbit_eV_per_atom": -0.24, "band_gap_with_spin_orbit_eV": 0.0, "states_at_fermi_level_with_spin_orbit_per_eV_per_atom": 0.36, "dimensions_of_bonding": 3, "is_polar": false, "nearest_neighbours_Å": {"Rh–Te": 2.65, "Ag–Te": 2.74}, "neighbours": {"Ag": "6 Te (4 at 2.74 and 2 at 3.14 Å) [AgTe₆ octahedron, uneven bonds, angles 77 to 103°]", "Rh": "6 Te (2 at 2.65 and 4 at 2.67 Å) [RhTe₆ octahedron, angles 81 to 99°]", "Te1": "2 Rh at 2.67 Å, 1 Te at 2.86 Å and 1 Ag at 3.14 Å", "Te2": "1 Rh at 2.65 Å and 2 Ag at 2.74 Å"}, "lowest_mixture_of_other_formulas": [{"formula": "Rh3Te8", "space_group": "R-3", "share_of_atoms": 0.611, "formation_energy_eV_per_atom": -0.411, "structure_is_from": "the Materials Project"}, {"formula": "Ag2Te", "space_group": "P2_1/c", "share_of_atoms": 0.25, "formation_energy_eV_per_atom": -0.081, "structure_is_from": "the Materials Project"}, {"formula": "Te", "share_of_atoms": 0.139}], "energy_above_that_mixture_meV_per_atom": 29}, "structure": {"cell": {"a": 5.224, "b": 4.067, "c": 7.395, "beta": 88.71}, "sites": [["Ag", "1a", 0, 0, 0], ["Rh", "1f", 0, 0.5, 0.5], ["Te", "2m", 0.2811, 0, 0.6198], ["Te", "2n", 0.2387, 0.5, 0.1798]], "relaxed_in": "r²SCAN+rVV10", "before_relaxation": {"source": "a calculated one from the Alexandria database", "space_group": "P2/m", "cell": {"a": 5.246, "b": 4.127, "c": 7.53, "beta": 90.03}, "sites": [["Ag", "1a", 0, 0, 0], ["Rh", "1f", 0, 0.5, 0.5], ["Te", "2m", 0.2828, 0, 0.6193], ["Te", "2n", 0.2315, 0.5, 0.1854]]}}, "notes_on_the_results": {"notes": ["Through its 6 Te, Ag shares edges with 2 Ag and 4 Rh. Through its 6 Te, Rh shares edges with 4 Ag and 2 Rh.", "The relaxed crystal is itself among the listed phases, one from Alexandria.", "No lower state came from starting with parallel or opposed spins."]}, "run_times": {"relaxation_and_ground_state": ["The learned potential PET-MAD, first guess at the structure, which DFT may not use (6 atoms): 10 s on 4 vCPUs (AMD EPYC).", "r²SCAN+rVV10 single point, 10 runs (6 atoms): from 8 s (224 k-points, light settings) to 23 s (210 k-points, spin-polarised, light settings) on 4 vCPUs, summing to 2.2 min.", "r²SCAN+rVV10 single point, 5 runs (12 atoms, spin-polarised, light settings): from 11 s (112 k-points) to 14 s (120 k-points) on 16 vCPUs, summing to 61 s.", "r²SCAN+rVV10 relaxation (6 atoms, 252 k-points, 6 steps): 27 s on 4 vCPUs (Intel Xeon 6975P-C).", "r²SCAN+rVV10 relaxation (6 atoms, 540 k-points, 5 steps): 4 s on one H100 GPU.", "r²SCAN+rVV10 single point with band energies (6 atoms, 280 k-points, bands at 387 k-points): 13 s on 16 vCPUs (AMD EPYC).", "r²SCAN+rVV10 single point with density of states (6 atoms, 120 k-points, 960-point k-mesh for the density of states): 13 s on 4 vCPUs (Intel Xeon 6975P-C).", "r²SCAN+rVV10+SOC single point with density of states (6 atoms, 120 k-points, 960-point k-mesh for the density of states): 18 s on 16 vCPUs (AMD EPYC).", "Together these used 37 vCPU-minutes and 4 s of an H100."]}}